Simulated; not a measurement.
{"formula": "KBH4", "space_group": "P4_2/nmc", "property": "point defect", "of": {"defect": "interstitial K"}, "method": {"name": "HSE06 supercell at one k-point, with the atoms held where r²SCAN left them after a search in PBEsol, and corrected for its size", "program": "VASP 6.6.1, with our DFT code for the band gap and the permittivities, and pydefect 0.10.1 for the correction"}, "notes": ["Charges from +1 to −1 were calculated, in a supercell of 96 atoms whose images lie 11.4 Å apart. There, at one mean-value k-point, away from Γ, VASP relaxed six defect structures with PBEsol, and then, with r²SCAN, the best at each charge that the defect held. A relaxation stops, often at its first step in the second functional, once it is predicted to gain under 4 meV more in the first or 8 meV in the second, and that gain is counted. One that runs out of steps may have up to 50 meV left. The size correction (after Kumagai and Oba) uses a static permittivity of 4.2 to 4.6 by axis.", "Only its likeliest places were calculated, so a lower one may have been missed. Only the nearest neighbours are listed, so longer bonds may be left out.", "The remaining notes are on the crystal's structure and ground state.", "The gap in r²SCAN is typically 20 to 30% too narrow, by our tests."], "caution": "Some of these results are doubtful; see the notes after them.", "structure": {"origin_choice": 2, "cell": {"a": 4.676, "c": 6.555}, "sites": [["K", "2a", 0.75, 0.25, 0.75], ["B", "2b", 0.75, 0.25, 0.25], ["H", "8g", 0.25, 0.5362, 0.6423]], "relaxed_in": "r²SCAN", "starting_structure": "a measured one, of the deuterated compound, from the Crystallography Open Database"}, "values": {"host_band_gap_eV": 7.4, "stable_charges": [1, 0], "further_charges_may_be_stable": true, "transition_levels": [{"charges": "+1/0", "above_valence_band_eV": null, "below_conduction_band_eV": null}]}, "ground_state": {"method": "r²SCAN", "program": "our DFT code", "energy_above_hull_meV_per_atom": 0, "magnetic_order": "none"}, "notes_on_the_results": {"notes": ["VASP then ran HSE06 on two of the defect's structures and on the perfect cell, with the atoms held. Those are the states that were stable in r²SCAN or might become so, and the hybrid hasn't tested any other charge. The valence-band top is the perfect cell's highest level, moved by r²SCAN's step from its k-point to the true top, and the gap of 7.4 eV is HSE06's by our DFT code.", "As the Fermi level rises through the gap, the defect's charge goes from +1 to 0. (+1/0) isn't settled: at a charge of 0, no state was found that holds its electron, but with a calculated band mass of 0.61 free-electron masses that would be bound too tightly for a hydrogen-like model. It isn't known whether the defect can turn negative.", "Counting from the valence-band top, the study from r²SCAN's energies, in the same gap, has (+1/0) not settled.", "At a charge of +1, it has 12 H at 2.68 Å, 4 B at 2.85 Å and 4 K at 3.23 Å, and 8 H atoms have moved 1.4 Å off their sites.", "In HSE06 some of the charge is in a band at a charge of 0, so that state is left out.", "These further numbers aren't settled. A state at a charge of 0 isn't counted, since some of the charge is in a band. If it is counted, then by HSE06's own states, at +1 and 0, (+1/0) lies 0.51 eV below the conduction-band bottom. The energy of so spread an electron depends on the cell. At its one k-point, the perfect crystal's lowest empty level lies 0.01 eV above the conduction-band bottom, and the electron gains up to 0.11 eV by exchange with itself.", "HSE06 often makes so wide a gap too narrow, by a few tenths of an eV or, in the widest, by over 2 eV, so levels may lie further from one edge or both than is given, and one just inside the true gap may be missed."], "on_the_method": {"known_error": "This sort of defect wasn't checked systematically, but donors' levels deeper than 0.1 eV were 0.3 eV from measured ones on average, and anion vacancies' 0.5 eV."}}, "run_times": {"this_property": ["Our DFT code, r²SCAN single point (12 atoms, 64 k-points): 6 s on 4 vCPUs (AMD EPYC).", "Our DFT code, HSE06 single point with band energies (12 atoms, 32 k-points, bands at 2 k-points): 12 s on 16 vCPUs (AMD EPYC).", "Our DFT code, r²SCAN single point with band energies (12 atoms, 180 k-points, bands at 4 k-points): 8 s on 4 vCPUs (AMD EPYC).", "Our DFT code, r²SCAN DFPT Γ-point phonons, permittivity and Born charges with their ground state (12 atoms, 64 k-points, further k-points of its own for the field's response): 12 s on 16 vCPUs (AMD EPYC).", "pydefect, finite-size charge corrections, 8 runs: 2 s each on 4 vCPUs, summing to 16 s.", "Its runs, timed or not, include those on the perfect crystal, and the semilocal search for the defect's structures."]}}